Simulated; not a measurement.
{"formula": "SrGa2UBr8", "space_group": "P2/m", "property": "magnetic ground state among collinear orders", "method": {"name": "r²SCAN+U (U = 1 eV on uranium)", "program": "dft", "known_error": "On oxides and halides of Ce and uranium we have tested it on only two measured magnets, which are too few to give its error."}, "notes": ["The moments are spins alone, and a site's is that within a sphere whose radius is about 0.4 of its atom's shortest bond.", "A label such as Br2 counts that element's sites, in the structure's order.", "The values with spin–orbit coupling rest on a further run, with no atom moved and the spins started along c. All the others leave it out. A small change in an actinide's spin doesn't show that the coupling matters little.", "The moments on uranium are the spins alone, without the orbital moment, which opposes the spin and is usually as large or larger. The real moments on uranium, and their order, may be quite different, or they may vanish.", "In our tests on UO₂, CeO₂ and CeF₃, the gap in r²SCAN+U was about 1 to 3 eV too narrow (against the measured gaps in Chen and Kaltsoyannis, J. Phys. Chem. C 126, 11426, 2022; Lukens et al., Chemical Science, 2023; and Itoh et al., Journal of Luminescence, 2009)."], "caution": "Some of these results are doubtful; see the notes after them.", "values": {"magnetic_order": "ferromagnetic", "kind_of_order_is_decided_in_this_method": false, "net_moment_μB_per_formula_unit": 2.0, "magnetisation_T": 0.052, "site_moments_μB": {"U": 1.97, "Br2": -0.05}, "with_spin_orbit": {"sizes_of_spin_moments_μB": {"U": 1.86}, "net_spin_moment_μB_per_formula_unit": 1.91}, "without_it_on_the_same_k_points": {"sizes_of_spin_moments_μB": {"U": 1.97}, "net_spin_moment_μB_per_formula_unit": 2.0}, "list_of_orders": [{"order": "spins opposed in all of the U–U pairs at 6.97 Å, none at 7.18 Å and none at 8.96 Å", "energy_meV_per_magnetic_atom": -0.7}, {"order": "spins opposed in none of the U–U pairs at 6.97 Å, all at 7.18 Å and none at 8.96 Å", "energy_meV_per_magnetic_atom": -0.2}, {"order": "spins opposed in all of the U–U pairs at 6.97 Å, all at 7.18 Å and none at 8.96 Å", "energy_meV_per_magnetic_atom": -0.2}, {"order": "spins opposed in all of the U–U pairs at 6.97 Å, all at 7.18 Å and all at 8.96 Å", "energy_meV_per_magnetic_atom": -0.2}, {"order": "parallel spins", "energy_meV_per_magnetic_atom": 0}]}, "structure": {"cell": {"a": 6.974, "b": 8.958, "c": 7.178, "beta": 92.16}, "sites": [["Sr", "1a", 0, 0, 0], ["Ga", "2l", 0.5, 0.2334, 0.5], ["U", "1b", 0, 0.5, 0], ["Br", "2m", 0.2626, 0, 0.3482], ["Br", "2n", 0.2148, 0.5, 0.3244], ["Br", "4o", 0.2331, 0.2677, 0.86]], "relaxed_in": "r²SCAN+U (U = 1 eV on uranium)", "starting_structure": "a calculated one from the Alexandria database"}, "ground_state": {"method": "r²SCAN+U", "program": "dft", "energy_above_hull_meV_per_atom": 118}, "notes_on_the_results": {"notes": ["By their coarse meshes of k-points, the list's energies can be several meV off.", "The lowest orders that were compared lie within 1 meV per magnetic atom of each other, so in this method the crystal would order only below about 10 K, if at all, unless other pairs of spins couple more strongly.", "The magnetic order is undecided, since the lowest states are too close to rank with confidence. One of them has opposed spins and no net moment, and the values are for another.", "No state is clearly lower than this one, of those found from nine collinear starts. The list's distances and energies, per U, are from rougher runs with fewer k-points, on the structure relaxed from parallel spins. With the full k-points, and relaxed only where that promised a gain, the best other state lies 0.1 meV per U lower. That is so slight that parallel spins are shown by convention. In the rougher runs, an opposed order at −0.1 meV per U has a gap in r²SCAN+U that is 0.06 eV wider than parallel spins'. The list leaves out further states, from −0.2 up.", "An order of the f orbitals strains the crystal by up to 0.5% and shifts atoms by up to 0.04 Å, which is averaged out in the structure that is given.", "The electrons with a U may settle in several states, and this is the lowest that a search found in this cell. The orbitals with a U have less symmetry than the starting structure, and the atoms were free to follow. A run that starts from free atoms' orbitals, with high parallel spins, ends instead in another insulating state. That lies 2 meV per atom above the lowest state that a search of the orbitals finds, with both on a starting guess that a learned potential had relaxed and DFT hadn't."]}}